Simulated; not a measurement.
{"property": "core-level binding energies and their shifts (XPS)", "surface": "bare CoSi₂(111), ending in a Si–Co–Si trilayer", "species": "Mo(CO)6 (hexacarbonylmolybdenum), adsorbed whole. 1 of its C is bonded to 1 Co of the surface; its Mo is bonded to 1 Si of the surface; 2 of its O are each bonded to 1 Si of the surface; 1 of its C is bonded to 1 Co and 2 Si of the surface.", "structure_from": "r²SCAN+rVV10 in our DFT code relaxed it, after a search with a learned potential. It's the lowest structure found in which the adsorbate stays whole, but the search also met a lower product of a reaction. In that functional it lies at -1.02 eV from the clean slab and the free adsorbate.", "series": ["Core levels after adsorption of the metal carbonyls on bare CoSi₂(111), ending in a Si–Co–Si trilayer, changing the metal", "Core levels after adsorption of compounds of Mo on bare CoSi₂(111), ending in a Si–Co–Si trilayer, changing the ligands", "Core levels after adsorption of Mo(CO)6 on bare silicides and aluminides, changing the compound"], "slab": "The slab was cut from the bulk crystal, with 3 Si–Co–Si trilayers. The lowest is held at the bulk's places. Here its cell has 54 Si, 27 Co, Mo, 6 C and 6 O in all, on 1.10 nm², which makes 0.91 of the added species per nm².", "definition": "A binding energy is the energy that takes one electron out of that atom's core shell, with the other electrons relaxed and the nuclei held, as in the main line of an X-ray photoelectron spectrum (XPS). It counts from the Fermi level. For a shift from a gas, the clean face's work function is added. A shift is this line less the other, so that a positive one is a higher binding energy. Its initial-state part is the change in the depth of the shell's Kohn–Sham level without a hole, and its final-state part is the rest, which is negative where the hole is better screened. Satellites, multiplets and vibrations are left out.", "method": "Plane-wave PAW DFT in VASP 6.6.1, in r²SCAN, RPBE and PBEsol, all on that one structure, with a cutoff of 450 eV, real-space projectors, Gaussian smearing of 0.15 eV, a shifted 3×3 mesh, and the Coulomb kernel cut off across the vacuum. The PAW files are Si_GW, Co, Mo_sv, C and O. Each energy is the difference of two self-consistent total energies, with and without the hole (ΔSCF). The hole is spherical and has no spin, and the rest of the core is frozen. The runs have no spin. The electron goes to the Fermi level. Our own classical correction, for a charge and its mirror image with the calculated dipole, takes out the repulsion of the hole's periodic images. Charges are Bader's, from critic2, and count the hole's own. They're only a rough guide to a shift, since a hole makes its atom's basin swell, and the border between two atoms of one element moves easily. So a species' gain of Bader electrons overstates what the hole draws from the slab, most of all where its atom is bonded to the surface. A bond here is a distance within about 0.4 Å of the sum of two covalent radii.", "scale": "The calculation gives only differences, so each functional is made to match one measured line of each element, which no shift depends on: Mo 3d5/2 at 227.9 eV from the Fermi level in molybdenum (as given by the X-Ray Data Booklet); O 1s at 539.9 eV in H2O gas (as given by Ozaki et al., 2016); C 1s at 290.84 eV in CH4 gas (as given by Wang and Chong, 2025); Si 2p3/2 at 107.1 eV in SiH4 gas (our estimate from the 107.3 eV that Ozaki et al., 2016 give for Si 2p, which we take for the doublet's centre); Co 2p3/2 at 778.06 eV from the Fermi level in CoTe₂ (as given by Shelke et al., 2025).", "known_errors": "Our lab check was on faces of metals, clean and with atoms or small molecules. r²SCAN missed 19 measured shifts of the substrate's own top atoms by 0.07 eV on average, or 20% of their mean size (RPBE by 0.06 eV and PBEsol by 0.06 eV), and by 0.1 at most, and had the right sign in 15 of the 15 of 0.2 eV or more. It missed 34 binding energies by 0.20 eV on average, or 0.05% (RPBE by 0.26 eV and PBEsol by 0.27 eV), and by 0.7 at most. In a change of those from one species or surface to another it missed by 0.29 eV, or 23% of the changes' mean size. That met our own marks. It had no case like this one, with such a species on this sort of substrate, so these values' errors may be larger. A transition metal's own line in a compound is less sure: r²SCAN missed 6 measured shifts of Ti, Cr, Fe and Co between gases by 0.45 eV on average, or 18% (HSE06 by 0.30 eV). The scale of Mo and Co is set in a metallic crystal, and carries over to other materials less well. On such scales r²SCAN's binding energies of gases were off from measurements by -0.1 to +0.1 eV for Sn, -1.2 to -0.3 eV for Ti, -1.1 to -0.3 eV for Cr, +0.3 to +0.4 eV for Fe and +0.2 to +0.9 eV for Co (at most 0.3%), and no other element was tested. A distance between such a line and another element's has that error too, and shifts between like compounds should be surer. On the molecules by which we chose the PAW files, r²SCAN's shifts differed on average from those of all-electron PySCF, whose whole core relaxes, by 0.17 eV for Mo (3%; 4 molecules; 0.04 eV in the final-state part alone), 0.03 eV for O (2%; 8 molecules; 0.05 eV in the final-state part alone), 0.05 eV for C (1%; 10 molecules; 0.03 eV in the final-state part alone), 0.18 eV for Si (7%; 6 molecules; 0.11 eV in the final-state part alone) and 0.04 eV for Co (5%; 2 molecules; 0.17 eV in the final-state part alone). In tests on Al, Cu or Ru, a line moved by 0.02 eV on average and 0.07 at most with the holes twice as far apart, at the same coverage (6 holes, in PBEsol); by 0.01 eV on average and 0.02 at most with a finer k-mesh (6 holes, in PBEsol); by 0.04 eV on average and 0.14 at most with a cutoff of 600 eV and exact projectors (6 holes, in r²SCAN). At the top of a tall species the holes' distance moved one by 0.11 eV. No thicker slab of a metal was tested. No shift of a surface species from a free molecule was checked against measurements, and such a one also has the error of the face's vacuum level. The lines are for this coverage, and include the field of the species in the other cells. In three PBEsol tests outside metals, a quarter of the coverage moved a line by 0.14 to 0.37 eV, or 14 to 27% of the species' change to the vacuum level. A line also depends on its structure: bonds 0.02 Å shorter moved one molecule's Hf 4f by 0.22 eV.", "doubts_on_the_structure": ["It counts as whole, but has 1 Mo–C bond stretched by over 18%, and so has gone part of the way to a reaction."], "substrate": {"about": "Its own lines are of a hole in a supercell of 81 atoms of the bulk crystal, at the slab's calculated lattice. The scales' crystals have lattices of their own, so even a pure metal's line can differ a little from the one that sets its scale.", "binding_energy_eV": {"Co 2p3/2": {"r²SCAN": 778.54, "RPBE": 778.61, "PBEsol": 778.59}, "Si 2p3/2": {"r²SCAN": 99.39, "RPBE": 99.5, "PBEsol": 99.58}}, "clean_face's_work_function_eV": {"r²SCAN": 5.29, "RPBE": 5.06, "PBEsol": 5.2}, "work_function_with_the_species_in_r²SCAN_eV": 5.22}, "lines": [{"line": "Mo 3d5/2", "atom": "Mo1", "which_is": "Mo in Mo(CO)6, bonded to 6 C, and to Si of the surface", "atoms_like_it_with_itself": 1, "bond_lengths_ang": {"C": [2.0, 2.03, 2.04, 2.1, 2.17, 2.55], "surface Si": [2.61]}, "height_over_the_clean_face's_outermost_heavy_atom_ang": 2.2, "binding_energy_eV": {"r²SCAN": 228.08, "RPBE": 228.09, "PBEsol": 228.05}, "shifts": [{"from": "free Mo(CO)6's Mo bonded to 6 C", "eV": {"r²SCAN": -1.48, "RPBE": -1.56, "PBEsol": -1.54}, "initial-state_part_in_r²SCAN_eV": 0.88, "final-state_part_in_r²SCAN_eV": -2.36}], "in_r²SCAN": {"bader_charge_without_and_with_the_hole_e": [1.32, 0.99], "species'_gain_of_bader_electrons_with_the_hole": 0.88, "correction_for_the_hole's_images_already_included_eV": -0.02}}, {"line": "O 1s", "atom": "O2", "which_is": "O in Mo(CO)6, bonded to C, and to Si of the surface", "atoms_like_it_with_itself": 1, "bond_lengths_ang": {"C": [1.39], "surface Si": [1.74]}, "height_over_the_clean_face's_outermost_heavy_atom_ang": 1.3, "binding_energy_eV": {"r²SCAN": 530.93, "RPBE": 530.96, "PBEsol": 531.13}, "shifts": [{"from": "free Mo(CO)6's O bonded to C", "eV": {"r²SCAN": -3.56, "RPBE": -3.55, "PBEsol": -3.47}, "initial-state_part_in_r²SCAN_eV": -1.02, "final-state_part_in_r²SCAN_eV": -2.54}], "in_r²SCAN": {"bader_charge_without_and_with_the_hole_e": [-1.32, -0.83], "species'_gain_of_bader_electrons_with_the_hole": 0.73, "correction_for_the_hole's_images_already_included_eV": 0.0}}, {"line": "O 1s", "atom": "O3", "which_is": "O in Mo(CO)6, bonded to C, and to Si of the surface", "atoms_like_it_with_itself": 1, "bond_lengths_ang": {"C": [1.27], "surface Si": [1.82]}, "height_over_the_clean_face's_outermost_heavy_atom_ang": 1.7, "binding_energy_eV": {"r²SCAN": 532.13, "RPBE": 532.1, "PBEsol": 532.23}, "shifts": [{"from": "free Mo(CO)6's O bonded to C", "eV": {"r²SCAN": -2.36, "RPBE": -2.41, "PBEsol": -2.36}, "initial-state_part_in_r²SCAN_eV": 0.22, "final-state_part_in_r²SCAN_eV": -2.58}], "in_r²SCAN": {"bader_charge_without_and_with_the_hole_e": [-1.32, -0.84], "species'_gain_of_bader_electrons_with_the_hole": 0.81, "correction_for_the_hole's_images_already_included_eV": 0.0}}, {"line": "C 1s", "atom": "C4", "which_is": "C in Mo(CO)6, bonded to O and Mo, and to 2 Si and Co of the surface", "atoms_like_it_with_itself": 1, "bond_lengths_ang": {"O": [1.39], "Mo": [2.55], "surface Si": [1.97, 2.14], "surface Co": [2.01]}, "height_over_the_clean_face's_outermost_heavy_atom_ang": 0.8, "binding_energy_eV": {"r²SCAN": 284.52, "RPBE": 284.6, "PBEsol": 284.84}, "shifts": [{"from": "free Mo(CO)6's C bonded to O and Mo", "eV": {"r²SCAN": -3.59, "RPBE": -3.4, "PBEsol": -3.37}, "initial-state_part_in_r²SCAN_eV": -0.05, "final-state_part_in_r²SCAN_eV": -3.54}], "in_r²SCAN": {"bader_charge_without_and_with_the_hole_e": [-0.57, -0.95], "species'_gain_of_bader_electrons_with_the_hole": 0.98, "correction_for_the_hole's_images_already_included_eV": 0.0}}, {"line": "C 1s", "atom": "C5", "which_is": "C in Mo(CO)6, bonded to O and Mo, and to Co of the surface", "atoms_like_it_with_itself": 1, "bond_lengths_ang": {"O": [1.27], "Mo": [2.17], "surface Co": [1.8]}, "height_over_the_clean_face's_outermost_heavy_atom_ang": 1.4, "binding_energy_eV": {"r²SCAN": 285.25, "RPBE": 285.2, "PBEsol": 285.42}, "shifts": [{"from": "free Mo(CO)6's C bonded to O and Mo", "eV": {"r²SCAN": -2.86, "RPBE": -2.8, "PBEsol": -2.78}, "initial-state_part_in_r²SCAN_eV": 0.71, "final-state_part_in_r²SCAN_eV": -3.57}], "in_r²SCAN": {"bader_charge_without_and_with_the_hole_e": [0.36, -0.33], "species'_gain_of_bader_electrons_with_the_hole": 1.12, "correction_for_the_hole's_images_already_included_eV": 0.0}}, {"line": "O 1s", "atom": "O6", "which_is": "O in Mo(CO)6, bonded to C", "atoms_like_it_with_itself": 4, "bond_lengths_ang": {"C": [1.14]}, "height_over_the_clean_face's_outermost_heavy_atom_ang": 3.0, "binding_energy_eV": {"r²SCAN": 532.26, "RPBE": 532.21, "PBEsol": 532.3}, "shifts": [{"from": "free Mo(CO)6's O bonded to C", "eV": {"r²SCAN": -2.23, "RPBE": -2.3, "PBEsol": -2.29}, "initial-state_part_in_r²SCAN_eV": 0.12, "final-state_part_in_r²SCAN_eV": -2.35}], "in_r²SCAN": {"bader_charge_without_and_with_the_hole_e": [-1.14, -0.74], "species'_gain_of_bader_electrons_with_the_hole": 0.82, "range_of_the_like_atoms'_initial-state_shifts_from_this_one_eV": [-0.1, 0.37], "correction_for_the_hole's_images_already_included_eV": -0.01}}, {"line": "C 1s", "atom": "C7", "which_is": "C in Mo(CO)6, bonded to O and Mo", "atoms_like_it_with_itself": 4, "bond_lengths_ang": {"O": [1.15], "Mo": [2.03]}, "height_over_the_clean_face's_outermost_heavy_atom_ang": 2.6, "binding_energy_eV": {"r²SCAN": 285.99, "RPBE": 285.83, "PBEsol": 286.04}, "shifts": [{"from": "free Mo(CO)6's C bonded to O and Mo", "eV": {"r²SCAN": -2.11, "RPBE": -2.17, "PBEsol": -2.16}, "initial-state_part_in_r²SCAN_eV": 0.27, "final-state_part_in_r²SCAN_eV": -2.38}], "in_r²SCAN": {"bader_charge_without_and_with_the_hole_e": [0.87, 0.25], "species'_gain_of_bader_electrons_with_the_hole": 0.87, "range_of_the_like_atoms'_initial-state_shifts_from_this_one_eV": [-0.01, 0.25], "correction_for_the_hole's_images_already_included_eV": -0.01}}, {"line": "Si 2p3/2", "atom": "Si8", "which_is": "surface Si bonded to 3 Co and Si, and to C and Mo of the species", "atoms_like_it_with_itself": 1, "bond_lengths_ang": {"Co": [2.23, 2.26, 2.27], "Si": [2.53], "species C": [2.14], "species Mo": [2.61]}, "height_over_the_clean_face's_outermost_heavy_atom_ang": -0.1, "binding_energy_eV": {"r²SCAN": 99.33, "RPBE": 99.43, "PBEsol": 99.53}, "shifts": [{"from": "the substrate's own line", "eV": {"r²SCAN": -0.06, "RPBE": -0.06, "PBEsol": -0.05}, "initial-state_part_in_r²SCAN_eV": 0.01, "final-state_part_in_r²SCAN_eV": -0.07}], "in_r²SCAN": {"bader_charge_without_and_with_the_hole_e": [0.79, -0.22], "correction_for_the_hole's_images_already_included_eV": 0.0}}, {"line": "Co 2p3/2", "atom": "Co9", "which_is": "surface Co bonded to 7 Si, and to C of the species", "atoms_like_it_with_itself": 1, "bond_lengths_ang": {"Si": "2.18 to 2.42", "species C": [2.01]}, "height_over_the_clean_face's_outermost_heavy_atom_ang": -1.2, "binding_energy_eV": {"r²SCAN": 778.57, "RPBE": 778.63, "PBEsol": 778.62}, "shifts": [{"from": "the substrate's own line", "eV": {"r²SCAN": 0.03, "RPBE": 0.02, "PBEsol": 0.03}, "initial-state_part_in_r²SCAN_eV": 0.08, "final-state_part_in_r²SCAN_eV": -0.05}], "in_r²SCAN": {"bader_charge_without_and_with_the_hole_e": [-1.05, -0.74], "correction_for_the_hole's_images_already_included_eV": 0.0}}, {"line": "Co 2p3/2", "atom": "Co10", "which_is": "surface Co bonded to 7 Si, and to C of the species", "atoms_like_it_with_itself": 1, "bond_lengths_ang": {"Si": "2.27 to 2.58", "species C": [1.8]}, "height_over_the_clean_face's_outermost_heavy_atom_ang": -0.3, "binding_energy_eV": {"r²SCAN": 779.07, "RPBE": 779.1, "PBEsol": 779.09}, "shifts": [{"from": "the substrate's own line", "eV": {"r²SCAN": 0.53, "RPBE": 0.49, "PBEsol": 0.5}, "initial-state_part_in_r²SCAN_eV": 0.59, "final-state_part_in_r²SCAN_eV": -0.06}], "in_r²SCAN": {"bader_charge_without_and_with_the_hole_e": [-0.69, -0.5], "correction_for_the_hole's_images_already_included_eV": 0.0}}, {"line": "Si 2p3/2", "atom": "Si11", "which_is": "surface Si bonded to 3 Co and 3 Si, and to O of the species", "atoms_like_it_with_itself": 2, "bond_lengths_ang": {"Co": [2.3, 2.31, 2.32], "Si": [2.58, 2.61, 2.62], "species O": [1.74]}, "height_over_the_clean_face's_outermost_heavy_atom_ang": -0.1, "binding_energy_eV": {"r²SCAN": 99.65, "RPBE": 99.71, "PBEsol": 99.81}, "shifts": [{"from": "the substrate's own line", "eV": {"r²SCAN": 0.26, "RPBE": 0.22, "PBEsol": 0.23}, "initial-state_part_in_r²SCAN_eV": 0.28, "final-state_part_in_r²SCAN_eV": -0.02}], "in_r²SCAN": {"bader_charge_without_and_with_the_hole_e": [1.1, 0.34], "range_of_the_like_atoms'_initial-state_shifts_from_this_one_eV": [0.0, 0.25], "correction_for_the_hole's_images_already_included_eV": 0.0}}, {"line": "Si 2p3/2", "atom": "Si12", "which_is": "surface Si bonded to 3 Co and 2 Si, and to C of the species", "atoms_like_it_with_itself": 1, "bond_lengths_ang": {"Co": [2.29, 2.29, 2.42], "Si": [2.56, 2.57], "species C": [1.97]}, "height_over_the_clean_face's_outermost_heavy_atom_ang": 0.0, "binding_energy_eV": {"r²SCAN": 99.09, "RPBE": 99.2, "PBEsol": 99.32}, "shifts": [{"from": "the substrate's own line", "eV": {"r²SCAN": -0.3, "RPBE": -0.3, "PBEsol": -0.26}, "initial-state_part_in_r²SCAN_eV": -0.21, "final-state_part_in_r²SCAN_eV": -0.09}], "in_r²SCAN": {"bader_charge_without_and_with_the_hole_e": [0.89, -0.03], "correction_for_the_hole's_images_already_included_eV": 0.0}}], "agreement_of_the_functionals": {"shifts_whose_sign_they_agree_on": 10, "shifts_whose_sign_they_disagree_on": 0, "other_shifts_within_0.1_eV_of_zero_in_one_or_more": 2, "their_mean_span": "0.07 eV, or 4% of the shifts' mean size"}, "clean_face's_top_atoms'_binding_energies_in_r²SCAN_eV": ["Si bonded to 3 Co and 3 Si, 0.0 Å deep: 98.54", "Co bonded to 7 Si, 0.7 Å deep: 778.24", "Si bonded to 4 Co and 3 Si, 1.4 Å deep: 99.23", "Si bonded to 4 Co, 2.9 Å deep: 99.33"], "structure": {"about": "In Å, with z along the outward normal. The atoms with lines are numbered, and the rest of the species and the slab's nearest atoms follow.", "cell_ang": [[11.259, 0.0, 0.0], [-5.629, 9.75, 0.0], [0.0, 0.0, 23.0]], "atoms": ["Mo1 0.00 0.00 0.00", "O2 3.24 -0.49 -0.90", "O3 -3.09 -0.81 -0.51", "C4 2.11 0.12 -1.43", "C5 -1.96 -0.34 -0.86", "O6 -0.04 3.09 0.83", "C7 0.17 -1.99 0.35", "Si8 0.58 -1.12 -2.28", "Co9 2.29 -0.22 -3.40", "Co10 -1.39 -0.03 -2.54", "Si11 4.11 -1.10 -2.27", "Si12 2.27 1.91 -2.25", "C 1.51 0.07 1.38", "O 2.32 0.08 2.17", "C -0.07 2.07 0.31", "C -1.28 -0.02 1.53", "O -2.04 -0.08 2.39", "O 0.28 -3.05 0.76", "Si -3.43 -1.14 -2.27", "Si 2.29 0.17 -5.55", "Si 2.32 -2.42 -3.59", "Co 0.41 -3.31 -2.84", "Si -1.44 2.22 -2.22", "Si 4.16 1.04 -3.76", "Co 0.46 3.15 -2.91", "Co 4.11 3.12 -2.87", "Co 4.18 -3.34 -2.79", "Co 6.02 -0.10 -3.10", "Si 0.38 1.06 -3.75", "Si -1.45 -2.19 -3.58", "Si -3.29 1.02 -3.62", "Si -1.45 0.02 -5.12", "Si 6.02 -2.33 -3.57", "Si -3.33 -5.44 -3.67", "Co 2.30 -2.05 -5.85", "Co -3.32 -3.29 -2.89", "Co 0.34 1.16 -6.01", "Co 4.20 1.21 -6.05", "Si 0.41 -3.23 -5.15", "Si 4.17 -3.24 -5.14"]}, "run_times": ["the ground state of a slab in VASP, in PBEsol and then RPBE and then r²SCAN (94 atoms): 1,546 s on 16 vCPUs (Intel Xeon).", "a core hole of a slab in VASP, in PBEsol and then RPBE and then r²SCAN, 12 runs (94 atoms): 1,164 to 3,314 s each on 16 vCPUs (AMD EPYC, Intel Xeon)."]}